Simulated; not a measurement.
{"formula": "Cs3RbCl4", "space_group": "Cmmm", "property": "orbital make-up of the electronic states", "method": {"name": "r²SCAN+rVV10, with Löwdin's projections of the states", "program": "our DFT code", "known_error": "In our tests on 61 crystals, our DFT code and VASP agreed within 0.05 eV on a centre and 1 point on a share nine times in ten, but another choice of orbitals often changes a share by 10 to 60% of itself, and typically moves a centre by 0.1 eV, or by 0.3 for an early metal's d and 0.7 for a metal's p."}, "notes": ["Our DFT code projects the states on free atoms' orbitals, made orthogonal by Löwdin's method, and our own script averages over energy, so counts and shares are approximate.", "A shell's centre is the mean energy of the middle 80% of its filled states, over all its element's atoms, and its marks are the means around their 10% and 90% points. Its count includes its share of the bonds, so a formally empty shell has one too.", "Energies are from the valence-band top, and states are counted down to −17 eV. A shell may have gaps between its marks, so its centre is a mean and needn't be a level. Weight in a distant band can pull a mark far out, and the centre too.", "The shares of the highest filled and the lowest empty state are means over any states that are degenerate with them. Those within 0.3 eV can differ, since a flatter band nearby can outweigh that state.", "The empty d shell of Cs isn't projected on, so the other atoms' shares take in part of that weight.", "These states are calculated without spin–orbit coupling, which would split Cs 5p and Rb 4p.", "The remaining notes are on the crystal's structure and ground state.", "The gap of a halide in r²SCAN+rVV10 is typically 25 to 35% too narrow, by our tests."], "caution": "Some of these results are doubtful; see the notes after them.", "values": {"filled_shells": {"Cs 5p": {"electrons_per_atom": 6.0, "centre_eV": -5.84, "lower_mark_eV": -6.1, "upper_mark_eV": -5.6}, "Rb 4p": {"electrons_per_atom": 6.0, "centre_eV": -8.37, "lower_mark_eV": -8.4, "upper_mark_eV": -8.3}, "Cl 3p": {"electrons_per_atom": 5.8, "centre_eV": -0.34, "lower_mark_eV": -0.6, "upper_mark_eV": -0.1}}, "shares_within_0.3_eV_of_the_valence_band_top_percent": {"Cl 3p": 95, "the rest": 5}, "shares_within_0.3_eV_of_the_conduction_band_bottom_percent": {"Cl 3p": 1, "the rest": 99}, "shares_of_the_highest_filled_state_percent": {"Cl 3p": 93, "the rest": 7}, "shares_of_the_lowest_empty_state_percent": {"the rest": 100}}, "structure": {"cell": {"a": 9.681, "b": 13.668, "c": 4.825}, "sites": [["Cs", "2a", 0, 0, 0], ["Cs", "4f", 0.25, 0.25, 0.5], ["Rb", "2b", 0.5, 0, 0], ["Cl", "4h", 0.2608, 0, 0.5], ["Cl", "4i", 0, 0.2558, 0]], "relaxed_in": "r²SCAN+rVV10", "starting_structure": "a calculated one from the Alexandria database"}, "ground_state": {"method": "r²SCAN+rVV10", "program": "our DFT code", "energy_above_hull_meV_per_atom": 36, "magnetic_order": "none"}, "notes_on_the_results": {"notes": ["The highest energy at which Cs 5p holds most of the states is −5.59 eV, and the next band begins 4.75 eV above that. The highest energy at which Rb 4p holds most of the states is −8.34 eV, and the next band begins 2.10 eV above that.", "The rest of the states lies in shells that aren't named, such as most elements' outer s, or in no orbital, as between the atoms. At the conduction-band bottom it is so large that the named shells are a poor description. Most metals' empty p shells aren't projected on, so their neighbours' counts and shares take in part of that weight."]}, "run_times": {"this_property": ["Our DFT code, r²SCAN+rVV10 single point with density of states (8 atoms, 80 k-points, 588-point k-mesh for the density of states): 22 s on 16 vCPUs (Intel Xeon)."]}}